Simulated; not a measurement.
{"formula": "Ba2MgAu", "space_group": "P4/mmm", "property": "plasma frequency and Fermi velocity", "method": {"name": "r²SCAN", "program": "The DFT code and BoltzTraP2 26.3.1", "known_error": "In our tests on 28 metals, its plasma frequencies missed the measured ones by 13% in the median and were mostly too high, most of all in the magnets Fe and FeSn, at 1.7 and 2.6 times the measured."}, "notes": ["BoltzTraP2 interpolated the bands from 147 irreducible k-points. The sums over the Fermi surface are at 300 K, without spin–orbit coupling. The plasma frequency is Drude's, unscreened. All electrons are taken to have one mean free path λ, which isn't calculated. Correlations that make electrons heavier are left out."], "caution": "The crystal's structure or ground state is in some doubt; see the notes after the results.", "values": {"plasma_frequency_eV": 4.14, "rms_fermi_velocity_1e5_m_per_s": 4.67, "resistivity_times_mean_free_path_1e-16_ohm_m2": 14.3, "lowest_plasma_frequency_eV": 4.06, "highest_plasma_frequency_eV": 4.17, "resistivity_times_mean_free_path_along_best_axis_1e-16_ohm_m2": 13.9, "resistivity_times_mean_free_path_along_worst_axis_1e-16_ohm_m2": 15.3}, "structure": {"cell": {"a": 4.067, "c": 8.813}, "sites": [["Ba", "2g", 0, 0, 0.2832], ["Mg", "1c", 0.5, 0.5, 0], ["Au", "1d", 0.5, 0.5, 0.5]], "relaxed_in": "r²SCAN", "starting_structure": "a calculated one from the Alexandria database"}, "ground_state": {"method": "r²SCAN", "program": "dft", "energy_above_hull_meV_per_atom": 69, "magnetic_order": "none"}, "notes_on_the_results": {"notes": ["The plasma frequency is 4.17 eV in the ab plane and 4.06 along c, with a root mean square of 4.14. On their own k-mesh, these sums have 1.10 states per eV and atom at the Fermi level.", "The resistivity times λ is 13.9 × 10⁻¹⁶ Ω m² in the ab plane and 15.3 along c, with a harmonic mean of 14.3.", "The remaining notes are on the crystal's structure and ground state.", "Another structure of this formula, one from Alexandria in space group R3m, lies 26 meV per atom below the crystal."]}, "run_times": {"this_property": ["r²SCAN single point with band energies, 3 runs (4 atoms, 294 k-points): from 19 s (bands at 60 k-points) to 42 s (bands at 320 k-points) on 4 vCPUs (Intel Xeon), summing to 81 s.", "BoltzTraP2, band interpolation and Boltzmann transport, 2 runs (4 atoms, 4 bands): 6 s (60 irreducible k-points) and 6 s (147 irreducible k-points) on 4 vCPUs (Intel Xeon).", "Together these used 6.2 vCPU-minutes."]}}